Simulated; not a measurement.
{"formula": "Zn2P2S6", "space_group": "P-1", "property": "band gap under pressure", "method": {"name": "r²SCAN+rVV10, from cells of slightly less and more volume with the shape and atoms relaxed, at 0 K", "program": "dft", "known_error": "In our tests of r²SCAN on nine mostly stiff crystals without moments, the gap's dE/d ln V was on average 1.0 eV from the measured one and its dE/dP 7 meV per GPa, though a soft crystal's error per GPa can be many times that."}, "notes": ["Its molecules, chains or layers are only weakly bound to one another, so the modulus, and any slope per GPa, is rough.", "The remaining notes are on the crystal's structure and ground state.", "The gap in r²SCAN+rVV10 is typically 20 to 30% too narrow, by our tests."], "values": {"gap_slope_with_pressure_meV_per_GPa": -89.5, "gap_slope_with_log_volume_eV": 1.94, "least_direct_gap_slope_with_log_volume_eV": 2.01, "hydrostatic_bulk_modulus_GPa": 21.7}, "structure": {"cell": {"a": 5.964, "b": 6.075, "c": 7.211, "alpha": 99.45, "beta": 104.28, "gamma": 118.54}, "sites": [["Zn", "2i", 0.1631, 0.2561, 0.3784], ["P", "2i", 0.4621, 0.9334, 0.3346], ["S", "2i", 0.0854, 0.854, 0.19], ["S", "2i", 0.2476, 0.7691, 0.7253], ["S", "2i", 0.5046, 0.3922, 0.7094]], "relaxed_in": "r²SCAN+rVV10", "starting_structure": "a calculated one from the Alexandria database"}, "ground_state": {"method": "r²SCAN+rVV10", "program": "dft", "energy_above_hull_meV_per_atom": 1, "band_gap_eV": 3.07, "magnetic_order": "none"}, "notes_on_the_results": {"notes": ["With 2% less and more volume (steps of 0.02 in ln V), and the shape and atoms relaxed, the pressure changes by +0.47 and −0.40 GPa, which is a bulk modulus of 21.7 GPa. Each 1% of volume changes a by 0.12%, b by 0.21% and c by 0.68%, and the angles too.", "The r²SCAN+rVV10 gap changes by −41 meV when squeezed and by +37 meV when stretched, so dE/d ln V is 1.94 eV and dE/dP is −89.5 meV per GPa.", "The least direct gap changes by −39 meV when squeezed and by +41 meV when stretched, so its dE/d ln V is 2.01 eV and its dE/dP is −92.6 meV per GPa."]}, "run_times": {"this_property": ["r²SCAN+rVV10 relaxation in a fixed cell, 11 runs (10 atoms, 210 k-points): from 7 s (1 step) to 34 s (5 steps) on 16 vCPUs, summing to 3.3 min.", "r²SCAN+rVV10 single point with band energies, 3 runs (10 atoms, 48 k-points, bands at 99 k-points): 4 to 7 s each on 16 vCPUs (AMD EPYC), summing to 16 s.", "Together these used 57 vCPU-minutes."]}}